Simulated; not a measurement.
{"fragment": "CH2C(O)CHC(C)O", "formula": "C5H3O2", "face": "Ru(10-11)", "about": "Part of a network of reactions for the thermal atomic layer deposition of Ru on itself. The slab was cut from the crystal at rev-vdW-DF2's lattice (a = 2.711, c = 4.276 Å), and is 6.5 Å thick, with its lowest 50% of atoms held. In rev-vdW-DF2 its surface energy is 10% above that of the lowest face that was tried, (0001). In rev-vdW-DF2's tests of this slab with Cl, CO and an adatom, a finer k-mesh than the energies' moved an energy of adsorption by up to 0.02 eV (1.0%), a wider cell (where the site was the same) by 0.008 eV (0.4%), and more held layers by 0.09 eV (4.8%), where the percentages are of those energies' mean size.", "method": "Plane-wave PAW DFT. rev-vdW-DF2 made the structures and vibrations, from starts that learned potentials proposed, and r²SCAN+rVV10, optB88-vdW and RPBE are single points on those structures. optB88-vdW is close kin to rev-vdW-DF2, so their agreement shows little, and RPBE has no dispersion, so it binds large fragments too weakly. A star marks what is adsorbed. Each fragment is alone in its cell on a clean face, where a film that grows is crowded and rough. Energies are electronic, with no zero-point energy unless they say so. The slab is Ru56, with its lowest 28 atoms held, in a cell of 0.93 nm² by 22.5 Å, with a dipole correction. Its k-mesh is 2×2 shifted for structures and 3×3 for energies, which are extrapolated from a Gaussian smearing of 0.2 eV. Each energy had a search for lower electronic states. rev-vdW-DF2's also tested for a magnet, and the other methods have spin only where it found one. Free molecules and solids were relaxed in rev-vdW-DF2 too, in cells and meshes of their own, and each method has one cutoff for them and the slab. Atoms count as bonded within 1.22 times the sum of their covalent radii plus 0.1 Å, and hollows of different stacking aren't told apart. Wavenumbers are with the slab held still, so by the reduced mass the stretch of a bond to one of its atoms is too low, by up to about half where that atom is much the lighter.", "search": "The learned potential PET-MAD relaxed 112 starts, which were made by docking it at random sites. It then tried 96 changes to the lowest. Another learned potential relaxed 144 more starts. DFT relaxed 5 of the proposed structures.", "known_errors": ["Against 9 binding energies of H, O and small molecules on Ru, Rh and Ir, derived from measurements, the mean absolute error was 0.33 eV (29% of the mean size) in rev-vdW-DF2, 0.49 (43%) in r²SCAN+rVV10, 0.33 (29%) in optB88-vdW and 0.29 (25%) in RPBE. In rev-vdW-DF2, all of them were too strong. RPBE's error is mostly that of NH₃ and two alkanes, which it binds too weakly or not at all. In rev-vdW-DF2, 7 differences between them of over 0.2 eV (0.61 on average) were 25% off, and 100% had the right sign. So rev-vdW-DF2 missed our pass mark (0.2 eV and 25%, with differences under 50% off and 85% right in sign). Trends between faces are barely tested. No measured case had a halogen, a precursor or a large ligand, or was on Mo or a compound.", "A random 75 early fragments were searched again, about three times as hard and from another seed. In rev-vdW-DF2 that found a state over 0.1 eV lower (3% of a mean formation energy) in 6 of them, by at most 0.8 eV. The larger ones among them had had about 50 to 65 starts on PET-MAD, where later ones have 112."], "first_starts_that_became_something_else_on_PET-MAD": {"CH2C(O)CHCCO*": 5, "CH2C(O)CHCC* + O*": 2, "CH2C(O)CH(C)CO*": 1}, "formation_energy_eV": {"reaction": "5 CH4(g) + 2 H2O(g) → CH2C(O)CHC(C)O* + 10.5 H2(g)", "rev-vdW-DF2": 4.3, "r²SCAN+rVV10": 4.73, "optB88-vdW": 4.4, "RPBE": 7.03, "range": "2.73 eV, 53% of their mean size (0.43 eV without RPBE)", "signs": "agree"}, "in_rev-vdW-DF2": {"bonded": "C to 4 Ru; C to 1 Ru (×4); O to 2 Ru (×2)", "bonds_to_the_slab_Å": {"C1–Ru(s)": [2.05, 2.05, 2.23, 2.3], "C2–Ru(s)": [2.18], "O3–Ru(s)": [2.25, 2.25], "C4–Ru(s)": [2.22], "C6–Ru(s)": [2.44], "C7–Ru(s)": [2.21], "O10–Ru(s)": [2.14, 2.16]}, "own_bonds_Å": {"C1–C2": 1.44, "C2–O3": 1.37, "C2–C4": 1.44, "C4–C6": 1.46, "C6–C7": 1.44, "C6–O10": 1.36}, "bader_charge_e": -1.63, "bader_charges_e": {"C1": -0.53, "C2": 0.49, "O3": -0.98, "C4": -0.11, "C6": 0.52, "C7": -0.14, "O10": -1.02}, "work_function_eV": {"clean": 5.2, "with_it": 4.8}, "d_band_centre_of_the_bonded_atoms_when_clean_eV": -1.38, "largest_move_of_a_slab_atom_Å": 0.1, "wavenumbers_cm-1": "146 177 221 264 303 315 348 360 374 422 479 552 570 616 664 696 810 859 890 932 984 1078 1207 1249 1280 1378 1417 3011 3023 3095", "poses_and_their_eV_above_it_on_the_structures_mesh": [["C to 4 Ru; C to 1 Ru (×4); O to 2 Ru (×2)", 0.0], ["C to 4 Ru; C to 2 Ru; O to 1 Ru (×2); C to 1 Ru (×2)", 0.02], ["C to 4 Ru; C to 1 Ru (×4); O to 2 Ru (×2)", 0.14], ["C to 4 Ru; C to 1 Ru (×3); O to 2 Ru", 0.2], ["C to 4 Ru; C to 2 Ru; O to 1 Ru; C to 1 Ru (×3); O to 2 Ru", 0.3]], "structure_Å": "C1 0.00 0.00 0.88; C2 1.16 0.40 1.64; O3 2.17 -0.53 1.70; C4 1.48 1.77 1.91; H5 2.46 1.95 2.37; C6 0.61 2.94 1.80; C7 1.15 4.25 2.00; H8 0.44 5.02 2.30; H9 2.12 4.30 2.51; O10 -0.73 2.81 1.61; Ru(s) 1.38 1.42 -0.28; Ru(s) 1.37 -1.37 -0.23; Ru(s) -1.30 -1.35 0.06; Ru(s) -1.32 1.37 0.10; Ru(s) 3.61 -0.01 0.06; Ru(s) 1.33 4.15 -0.20; Ru(s) -1.35 4.13 0.05"}, "run_times": ["a search for a fragment's poses with the learned potential PET-MAD (66 atoms): 583 s on 16 vCPUs (Intel Xeon).", "relaxations with a learned potential, and not DFT (66 atoms): 27 s on one shared H100.", "rev-vdW-DF2 relaxation of a slab, 6 runs (56 to 66 atoms): 27 to 190 s each on 16 vCPUs (AMD EPYC, Intel Xeon).", "rev-vdW-DF2 single point on a slab, with a search for lower electronic states, 4 runs (56 to 66 atoms): 19 to 360 s each on 16 vCPUs (AMD EPYC, Intel Xeon).", "r²SCAN+rVV10 single point on a slab, with a search for lower electronic states, 2 runs (56 to 66 atoms): 134 to 142 s each on 16 vCPUs (AMD EPYC).", "optB88-vdW single point on a slab, with a search for lower electronic states, 2 runs (56 to 66 atoms): 45 to 123 s each on 16 vCPUs (AMD EPYC, Intel Xeon).", "RPBE single point on a slab, with a search for lower electronic states, 2 runs (56 to 66 atoms): 50 to 65 s each on 16 vCPUs (Intel Xeon).", "rev-vdW-DF2 force constants of an adsorbate by finite differences in the DFT code, 2 runs (66 atoms): 489 to 1,451 s each on 16 vCPUs (Intel Xeon)."]}